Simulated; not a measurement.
{"property": "how strain changes a point defect's energies", "host": "zinc-blende GaAs", "formula": "GaAs", "defect": "Ga on a site of As paired with Ga on a site of As", "symbol": "Ga_As–Ga_As", "method": "Plane-wave PAW DFT, in a supercell of 256 sites with one k-point away from Γ, Gaussian smearing of 0.01 eV and no symmetry, at 0 K and without vibrations, dispersion or spin–orbit coupling. Each charge starts from its own lowest site, structure and spin, which a search of many sites, rebonded shapes and random moves had found in r²SCAN and HSE06, without strain and with an older build. Other low shapes or spins were tried again here, and any that came lower was taken. HSE06 relaxed the atoms to 0.005 eV/Å without strain, and to 0.01 at each strain of the series. DD-r²SCAN, r²SCAN and HSEsol each moved the atoms again, without strain. Each method has its own lattice and elastic constants, and its cutoff's middle is 390 eV in HSE06, 450 eV in DD-r²SCAN, 450 eV in r²SCAN and 570 eV in HSEsol. DD-r²SCAN is a dielectric-dependent global hybrid on r²SCAN, whose 8.6% of exact exchange is the inverse of r²SCAN's optical permittivity. G₀W₀ gives only the slope of the host's gap, on r²SCAN's orbitals and lattice and among 6×6×6 k-points, and warned that its gap or screening isn't converged. Each relaxed cell was searched for lower electronic states, with an open shell's net spin held. A strained one starts from the unstrained structure and magnetic order, so another form may come lower under strain. Dipoles come from the stress less the perfect supercell's, averaged over the defect's own symmetry. Charged formation energies have Kumagai and Oba's correction, with r²SCAN's static permittivity and its slope in the strain. Their dipoles take the band edge's own slope, in place of the program's estimated offset.", "known_error": "Against measurements, and as a share of their mean size, HSE06 missed the volumes of 12 dopants in Si, Ge, GaAs and diamond by 20% on average, the pressure shifts of 16 levels in Si, Ge, GaAs and InP by 19%, and the traceless dipoles of 6 defects in Si and diamond by 26%, with every clear sign right. Most of those levels' shifts are largely the band's own. No other host was checked, and so no oxide or nitride.", "definitions": "Strain and stress are positive in tension. The conventional cell's a lies along x and its b in the plane of x and y, and tensors are listed as xx, yy, zz, yz, xz and xy. The elastic dipole is minus the formation energy's slope in the strain, with the atoms' chemical potentials fixed. The relaxation volume is that energy's slope in the pressure, where 1 Å³ is 6.24 meV/GPa. It's the crystal's change of volume at a fixed number of sites. An atom's listed neighbours are only its nearest, and may leave out bonds that are over about a tenth longer. A charged defect's values depend on where its electrons go, and have the Fermi level tied to the valence band's top unless they name the conduction band. Where a strain splits either edge, dipoles and slopes take its mean, while the series takes the highest valence state and the lowest conduction one. Under biaxial strain the crystal is a film on the named plane with a free face, and under uniaxial stress a bar along the named direction with free sides, both by linear elasticity. Slopes are for the printed orientation under each equivalent plane or direction. The series takes at each sign the one that lowers the energy most, as if the defect could turn. Each charge is oriented and turned by itself, so the difference of two charges' printed slopes needn't be a level's.", "notes": ["At the charge 0: Another spin lay close in the search, so the spin is uncertain.", "By the search it can also take the charge +1 and +2, at which it wasn't strained.", "DD-r²SCAN has no value for the charge 0, since an atom moved 0.36 Å from HSE06's structure.", "r²SCAN has no value for the charge 0, since an atom moved 0.38 Å from HSE06's structure.", "At a biaxial strain of -2% in HSE06, the charge 0 may have changed its form, as an atom moved 0.44 Å."], "host_crystal": {"space_group": "F-43m", "a_b_c_Å": {"HSE06": [5.684, 5.684, 5.684], "DD-r²SCAN": [5.658, 5.658, 5.658], "r²SCAN": [5.668, 5.668, 5.668], "HSEsol": [5.63, 5.63, 5.63]}, "volume_per_atom_Å3": {"HSE06": 22.95, "DD-r²SCAN": 22.64, "r²SCAN": 22.76, "HSEsol": 22.31}, "bulk_modulus_GPa": {"HSE06": 72, "DD-r²SCAN": 75, "r²SCAN": 72, "HSEsol": 78}, "elastic_constants_in_HSE06_GPa": {"C11": 117, "C12": 50, "C44": 60}, "band_gap_eV": {"HSE06": 1.28, "DD-r²SCAN": 1.4, "r²SCAN": 0.96, "HSEsol": 1.42}, "gap_under_pressure_meV_per_GPa": {"HSE06": 117.0, "DD-r²SCAN": 113.9, "r²SCAN": 110.7, "HSEsol": 110.2, "G₀W₀": 123.9}, "dipole_to_add_per_unit_charge_for_the_conduction_band_in_HSE06_eV": [8.4, 8.4, 8.4, 0.0, 0.0, 0.0]}, "states": [{"charge": 0, "net_spin_μB": 0, "structure_in_HSE06": {"point_group_within_0.04_Å": "1", "in_words": "One Ga has 4 Ga at 2.39 to 2.56 Å, and lies 0.24 Å from a site of As, which in the perfect crystal has 4 neighbours at a mean 2.46 Å. One Ga has 3 Ga at 2.42 to 2.55 Å, and lies 0.42 Å from a site of As, which in the perfect crystal has 4 neighbours at a mean 2.46 Å. The host's other largest moves are Ga by 0.43 Å and Ga by 0.38 Å.", "nearest_atoms_Å": ["Ga -1.18 1.34 -0.14", "Ga 1.18 -1.34 0.14", "Ga 2.69 0.00 1.41", "Ga -0.17 -2.90 1.35", "Ga -0.10 2.73 1.53", "Ga -0.04 -0.28 -1.74", "Ga -2.92 2.61 -1.50", "Ga 2.51 -2.70 -1.57", "Ga -3.23 -0.28 1.66"]}, "Bader_charges_and_volumes_in_HSE06": "Ga -0.03 e and 22.8 Å³; Ga +0.07 e and 25.6 Å³; the perfect host's As -0.82 e and 29.4 Å³; the perfect host's Ga +0.82 e and 16.5 Å³", "elastic_dipole_eV": {"HSE06": [2.6, 1.2, 11.1, 3.0, 2.3, 6.5], "HSEsol": [1.6, 0.0, 10.2, 3.6, 2.9, 6.4]}, "relaxation_volume_Å3": {"HSE06": 11.0, "HSEsol": 8.1}, "slopes_of_the_formation_energy": {"meV_per_%_of_biaxial_strain": {"(0 0 1)": {"HSE06": 56, "HSEsol": 74}, "(0 1 0)": {"HSE06": -127, "HSEsol": -118}, "(1 0 0)": {"HSE06": -100, "HSEsol": -87}}, "meV_per_%_of_strain_under_uniaxial_stress": {"[1 1 0], [1 0 -1]": {"HSE06": -39, "HSEsol": -29}, "[1 -1 0]": {"HSE06": 93, "HSEsol": 101}, "[0 1 1]": {"HSE06": -80, "HSEsol": -80}, "[0 1 -1]": {"HSE06": -19, "HSEsol": -6}, "[1 0 1]": {"HSE06": -86, "HSEsol": -87}}}}, {"charge": -1, "net_spin_μB": 1, "structure_in_HSE06": {"point_group_within_0.04_Å": "1", "in_words": "One Ga has 4 Ga at 2.39 to 2.53 Å, and lies 0.25 Å from a site of As, which in the perfect crystal has 4 neighbours at a mean 2.46 Å. One Ga has 4 Ga at 2.44 to 2.57 Å, and lies 0.26 Å from a site of As, which in the perfect crystal has 4 neighbours at a mean 2.46 Å. The largest moments, in μB, are 0.23 on Ga and 0.18 on Ga.", "nearest_atoms_Å": ["Ga 0.04 1.25 -1.28", "Ga -0.04 -1.25 1.28", "Ga 1.31 -0.07 -2.82", "Ga 1.33 2.77 0.05", "Ga 1.43 -0.01 2.77", "Ga -1.78 0.00 -0.09", "Ga -1.58 -2.74 2.64", "Ga -1.62 2.60 -2.64", "Ga 1.42 -2.88 -0.06"]}, "Bader_charges_and_volumes_in_HSE06": "Ga -0.02 e and 22.7 Å³; Ga +0.00 e and 23.9 Å³", "elastic_dipole_eV": {"HSE06": [10.0, 0.1, -0.5, 6.7, 1.6, 1.2], "DD-r²SCAN": [9.4, -0.3, -0.8, 6.5, 1.6, 1.3], "r²SCAN": [8.7, -0.5, -0.8, 6.0, 1.3, 1.2], "HSEsol": [9.6, -0.7, -1.3, 7.0, 1.6, 1.3]}, "relaxation_volume_Å3": {"HSE06": 7.1, "DD-r²SCAN": 5.9, "r²SCAN": 5.4, "HSEsol": 5.2}, "relaxation_volume_with_the_Fermi_level_at_the_conduction_band_Å3": {"HSE06": -11.6, "DD-r²SCAN": -12.3, "r²SCAN": -12.3, "HSEsol": -12.5}, "slopes_of_the_formation_energy": {"meV_per_%_of_biaxial_strain": {"(0 0 1)": {"HSE06": -106, "DD-r²SCAN": -98, "r²SCAN": -89, "HSEsol": -101}, "(0 1 0)": {"HSE06": -94, "DD-r²SCAN": -88, "r²SCAN": -83, "HSEsol": -89}, "(1 0 0)": {"HSE06": 89, "DD-r²SCAN": 92, "r²SCAN": 88, "HSEsol": 105}}, "meV_per_%_of_strain_under_uniaxial_stress": {"[1 1 0]": {"HSE06": -64, "DD-r²SCAN": -62, "r²SCAN": -55, "HSEsol": -62}, "[1 -1 0]": {"HSE06": -39, "DD-r²SCAN": -35, "r²SCAN": -32, "HSEsol": -36}, "[1 0 -1]": {"HSE06": -30, "DD-r²SCAN": -27, "r²SCAN": -27, "HSEsol": -27}, "[0 1 1]": {"HSE06": -25, "DD-r²SCAN": -21, "r²SCAN": -18, "HSEsol": -20}, "[0 1 -1]": {"HSE06": 112, "DD-r²SCAN": 111, "r²SCAN": 104, "HSEsol": 123}, "[1 0 1]": {"HSE06": -62, "DD-r²SCAN": -59, "r²SCAN": -54, "HSEsol": -60}}}}, {"charge": -2, "net_spin_μB": 0, "structure_in_HSE06": {"point_group_within_0.04_Å": "mm2", "in_words": "One Ga has 4 Ga at 2.39 to 2.53 Å, and lies 0.27 Å from a site of As, which in the perfect crystal has 4 neighbours at a mean 2.46 Å. A second has the same distances. The host's other largest moves are Ga by 0.31 Å and Ga by 0.31 Å.", "nearest_atoms_Å": ["Ga 0.00 1.26 -1.26", "Ga 0.00 -1.26 1.26", "Ga 1.29 0.05 2.79", "Ga 1.29 -0.05 -2.79", "Ga 1.29 -2.79 -0.05", "Ga 1.29 2.79 0.05", "Ga -1.62 -2.62 2.62", "Ga -1.62 2.62 -2.62", "Ga -1.80 0.00 0.00"]}, "Bader_charges_and_volumes_in_HSE06": "Ga -0.01 e and 22.7 Å³; Ga -0.01 e and 22.7 Å³", "elastic_dipole_eV": {"HSE06": [9.4, 0.5, 0.5, 9.5, 0.0, 0.0], "DD-r²SCAN": [8.9, 0.2, 0.2, 9.4, 0.0, 0.0], "r²SCAN": [8.2, 0.1, 0.1, 9.1, 0.0, 0.0], "HSEsol": [8.8, -0.4, -0.4, 10.0, 0.0, 0.0]}, "relaxation_volume_Å3": {"HSE06": 7.6, "DD-r²SCAN": 6.6, "r²SCAN": 6.2, "HSEsol": 5.5}, "relaxation_volume_with_the_Fermi_level_at_the_conduction_band_Å3": {"HSE06": -29.9, "DD-r²SCAN": -29.9, "r²SCAN": -29.3, "HSEsol": -29.8}, "slopes_of_the_formation_energy": {"meV_per_%_of_biaxial_strain": {"(0 0 1), (0 1 0)": {"HSE06": -94, "DD-r²SCAN": -89, "r²SCAN": -83, "HSEsol": -88}, "(1 0 0)": {"HSE06": 70, "DD-r²SCAN": 72, "r²SCAN": 69, "HSEsol": 86}}, "meV_per_%_of_strain_under_uniaxial_stress": {"[1 1 0], [1 -1 0], [1 0 -1], [1 0 1]": {"HSE06": -46, "DD-r²SCAN": -44, "r²SCAN": -41, "HSEsol": -43}, "[0 1 1]": {"HSE06": -62, "DD-r²SCAN": -60, "r²SCAN": -58, "HSEsol": -60}, "[0 1 -1]": {"HSE06": 131, "DD-r²SCAN": 131, "r²SCAN": 126, "HSEsol": 144}}}}], "levels": [{"transition": "(0/-1)", "above_the_valence_band_eV": {"HSE06": 0.38, "HSEsol": 0.32}, "growth_of_its_distance_from_the_valence_band_meV_per_GPa": {"HSE06": -24, "HSEsol": -18}, "growth_of_its_distance_from_the_conduction_band_meV_per_GPa": {"HSE06": 141, "HSEsol": 128}}, {"transition": "(-1/-2)", "above_the_valence_band_eV": {"HSE06": 0.58, "DD-r²SCAN": 0.59, "r²SCAN": 0.43, "HSEsol": 0.55}, "growth_of_its_distance_from_the_valence_band_meV_per_GPa": {"HSE06": 3, "DD-r²SCAN": 4, "r²SCAN": 5, "HSEsol": 2}, "growth_of_its_distance_from_the_conduction_band_meV_per_GPa": {"HSE06": 114, "DD-r²SCAN": 110, "r²SCAN": 106, "HSEsol": 108}}], "agreement_of_the_methods": "Each of the defect's volumes and slopes has 2 to 4 methods. Of the 31 that aren't close to zero, they agree on every sign, and their range is a median 13% of the largest size. They agree on the order of the charges' volumes.", "series_in_HSE06": {"hydrostatic_pressure": {"volume_change_%": [-1.5, 0.0, 1.5], "pressure_GPa": [1.12, 0.0, -1.04], "band_gap_eV": [1.413, 1.285, 1.158], "charge_0": {"change_in_formation_energy_meV": [69, 0, -79], "mean_distance_from_Ga_to_its_4_nearest_Ga_Å": [2.442, 2.455, 2.467], "mean_distance_from_Ga_to_its_3_nearest_Ga_Å": [2.497, 2.507, 2.516]}, "charge_-1": {"change_in_formation_energy_meV": [45, 0, -53], "mean_distance_from_Ga_to_its_4_nearest_Ga_Å": [2.477, 2.49, 2.503]}, "charge_-2": {"change_in_formation_energy_meV": [48, 0, -57], "mean_distance_from_Ga_to_its_4_nearest_Ga_Å": [2.447, 2.46, 2.473]}, "(0/-1)_above_the_valence_band_eV": [0.352, 0.375, 0.402], "(-1/-2)_above_the_valence_band_eV": [0.586, 0.583, 0.578]}, "biaxial_strain_on_(0 0 1)_unless_another_is_named": {"strain_%": [-2.0, -1.0, 0.0, 1.0, 2.0], "stress_GPa": [-2.67, -1.29, 0.0, 1.2, 2.32], "volume_change_per_unit_strain": 1.15, "band_gap_eV": [1.392, 1.342, 1.285, 1.114, 0.947], "rise_of_the_valence_top_beyond_its_mean_slope_meV": [82, 39, 0, 72, 141], "what_spin–orbit_coupling_would_add_to_that_rise_meV": [1, 1, 0, -29, -48], "charge_0": {"plane": ["(0 0 1)", "(0 0 1)", null, "(0 1 0)", "(0 1 0)"], "change_in_formation_energy_meV": [-264, -84, 0, -136, -286], "mean_distance_from_Ga_to_its_4_nearest_Ga_Å": [2.444, 2.449, 2.455, 2.466, 2.477], "mean_distance_from_Ga_to_its_3_nearest_Ga_Å": [2.548, 2.503, 2.507, 2.517, 2.526]}, "charge_-1": {"plane": ["(1 0 0)", "(1 0 0)", null, "(0 0 1)", "(0 0 1)"], "change_in_formation_energy_meV": [-344, -153, 0, -184, -374], "mean_distance_from_Ga_to_its_4_nearest_Ga_Å": [2.471, 2.479, 2.49, 2.5, 2.511]}, "charge_-2": {"plane": ["(1 0 0)", "(1 0 0)", null, "(0 0 1)", "(0 0 1)"], "change_in_formation_energy_meV": [-348, -158, 0, -243, -487], "mean_distance_from_Ga_to_its_4_nearest_Ga_Å": [2.444, 2.452, 2.46, 2.47, 2.481]}, "(0/-1)_above_the_valence_band_eV": [0.296, 0.307, 0.375, 0.327, 0.287], "(-1/-2)_above_the_valence_band_eV": [0.578, 0.578, 0.583, 0.524, 0.47]}, "uniaxial_stress_along_[1 1 0]_unless_another_is_named": {"strain_%": [-1.0, 0.0, 1.0], "stress_GPa": [-1.25, 0.0, 1.19], "volume_change_per_unit_strain": 0.56, "band_gap_eV": [1.27, 1.285, 1.2], "rise_of_the_valence_top_beyond_its_mean_slope_meV": [59, 0, 34], "what_spin–orbit_coupling_would_add_to_that_rise_meV": [-24, 0, -7], "charge_0": {"direction": ["[1 -1 0]", null, "[1 0 1]"], "change_in_formation_energy_meV": [-102, 0, -86], "mean_distance_from_Ga_to_its_4_nearest_Ga_Å": [2.452, 2.455, 2.458], "mean_distance_from_Ga_to_its_3_nearest_Ga_Å": [2.502, 2.507, 2.515]}, "charge_-1": {"direction": ["[0 1 -1]", null, "[1 1 0]"], "change_in_formation_energy_meV": [-180, 0, -101], "mean_distance_from_Ga_to_its_4_nearest_Ga_Å": [2.486, 2.49, 2.495]}, "charge_-2": {"direction": ["[0 1 -1]", null, "[0 1 1]"], "change_in_formation_energy_meV": [-259, 0, -131], "mean_distance_from_Ga_to_its_4_nearest_Ga_Å": [2.456, 2.46, 2.465]}, "(0/-1)_above_the_valence_band_eV": [0.297, 0.375, 0.36], "(-1/-2)_above_the_valence_band_eV": [0.504, 0.583, 0.553]}}, "run_times": ["r²SCAN relaxation and search for lower states of the perfect supercell, in the DFT code (256 atoms): 281 s on 32 vCPUs (AMD EPYC).", "r²SCAN relaxation, in the DFT code, 2 runs (256 atoms): 923 to 960 s each on 32 vCPUs (Intel Xeon 6975P-C).", "r²SCAN relaxation, in the DFT code (256 atoms): 468 s on 16 vCPUs (Intel Xeon 6975P-C).", "HSE06 relaxation and search for lower states of the perfect supercell, in the DFT code (256 atoms): 90 s on one H200.", "HSE06 relaxation, in the DFT code, 2 runs (256 atoms): 55 to 56 s each on one H100.", "HSE06 relaxation and search for lower states, in the DFT code, 4 runs (256 atoms): 101 to 133 s each on one H100.", "HSE06 relaxations and searches for lower states under strain of the perfect supercell, in the DFT code, 9 runs (256 atoms): 164 to 315 s each on one H200.", "HSE06 relaxations and searches for lower states under strain, in the DFT code, 3 runs (256 atoms): 743 to 880 s each on one H100.", "DD-r²SCAN relaxation and search for lower states of the perfect supercell, in the DFT code (256 atoms): 122 s on one H200.", "DD-r²SCAN relaxation and search for lower states, in the DFT code, 3 runs (256 atoms): 141 to 457 s each on one H100.", "r²SCAN relaxation and search for lower states, in the DFT code, 3 runs (256 atoms): 603 to 3,694 s each on 32 vCPUs (AMD EPYC 9755, Intel Xeon 6975P-C).", "HSEsol relaxation and search for lower states of the perfect supercell, in the DFT code (256 atoms): 162 s on one H100.", "HSEsol relaxation and search for lower states, in the DFT code, 3 runs (256 atoms): 177 to 216 s each on one H100."]}